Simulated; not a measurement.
{"formula": "Co2HfGa", "space_group": "Fm-3m", "property": "relaxed structure and formation energy", "method": {"name": "r²SCAN", "program": "dft", "known_error": "On magnetic metals in our tests, it missed measured formation enthalpies by 0.08 eV per atom and volumes by 2% on average."}, "notes": ["A learned potential took the relaxation's first steps, and DFT finished it. No distortion of lower symmetry was looked for, except any that an order of spins or orbitals brings, so the crystal may be unstable against one.", "The values with spin–orbit coupling rest on a further run, with no atom moved and the spins started along c. All the others leave it out.", "The hull is built from a list of measured and predicted phases of these elements, in the same method. Most of those were relaxed by a learned potential and then loosely by DFT, which in a few left the potential's cell as it was.", "In our tests the cohesive energies of 22 transition metals missed by 0.4 eV per atom on average, and a compound carries its elements' errors in proportion.", "The states at the Fermi level are averaged over about 0.1 eV.", "The formation energy is relative to ferromagnetic fcc Co (lower in r²SCAN than its usual form), hcp Hf and α-Ga.", "Our list of phases has no other structure of this formula, so none was compared.", "r²SCAN puts the magnetic metals Cr, Fe and Co too low in energy beside many of their compounds, so one that has been made can seem unstable, most of all where that element is among its competing phases. In our tests, the formation energies of CoSb, Co₂P, Zr₂Co, HfCo₂, FeGe, FeSi and Cr₃Si lay about 0.1 to 0.2 eV per atom above measured ones, but those of Pt's alloys with Cr or Fe (CrPt₃, FePt, FePt₃ and Fe₃Pt) lay about as far below.", "r²SCAN can give a metal moments that are too large, or that the real one lacks, and can choose the wrong order."], "caution": "Some of these results are doubtful; see the notes after them.", "structure": {"cell": {"a": 6.02}, "sites": [["Co", "8c", 0.25, 0.25, 0.25], ["Hf", "4a", 0, 0, 0], ["Ga", "4b", 0.5, 0.5, 0.5]], "relaxed_in": "r²SCAN", "before_relaxation": {"source": "a calculated one from the Materials Project", "space_group": "Fm-3m", "cell": {"a": 5.977}, "sites": [["Co", "8c", 0.25, 0.25, 0.25], ["Hf", "4a", 0, 0, 0], ["Ga", "4b", 0.5, 0.5, 0.5]]}}, "values": {"formation_energy_eV_per_atom": -0.457, "energy_above_hull_meV_per_atom": 0, "cohesive_energy_eV_per_atom": 5.12, "band_gap_eV": 0.0, "states_at_fermi_level_per_eV_per_atom": 0.24, "unenhanced_sommerfeld_coefficient_mJ_per_K2_per_mol_of_atoms": 0.57, "density_g_per_cm3": 11.14, "volume_Å3_per_atom": 13.64, "magnetic_order": "antiferromagnetic", "kind_of_order_is_decided_in_this_method": true, "net_moment_μB_per_formula_unit": 0.0, "formation_energy_with_spin_orbit_eV_per_atom": -0.46, "band_gap_with_spin_orbit_eV": 0.0, "states_at_fermi_level_with_spin_orbit_per_eV_per_atom": 0.24, "dimensions_of_bonding": 3, "is_polar": false, "nearest_neighbours_Å": {"Co–Ga": 2.61, "Co–Hf": 2.61}, "neighbours": {"Co": "4 Hf at 2.61 Å, 4 Ga at 2.61 Å and 6 Co at 3.01 Å", "Hf": "8 Co at 2.61 Å and 6 Ga at 3.01 Å", "Ga": "8 Co at 2.61 Å and 6 Hf at 3.01 Å"}, "lowest_mixture_of_other_formulas": [{"formula": "HfCoGa", "space_group": "P-62m", "share_of_atoms": 0.75, "formation_energy_eV_per_atom": -0.513, "structure_is_from": "the Materials Project"}, {"formula": "Co", "share_of_atoms": 0.25}], "energy_above_that_mixture_meV_per_atom": -72}, "measured": ["Measured: saturation moment per atom 0.135 μB (at 4.2 or 5 K).", "Measured: saturation moment per atom 0.15 μB."], "notes_on_the_results": {"notes": ["The relaxed crystal is itself among the listed phases, one from the Materials Project, and the Materials Project or the COD lists a sample in its space group.", "In its magnetic order, a distortion strains the crystal by up to 2.4%, which is averaged out in the structure that is given."]}, "run_times": {"relaxation_and_ground_state": ["r²SCAN single point, 11 runs: from 4 s (4 atoms, 9×9×9 k-mesh, light settings) to 1.7 min (8 atoms, 768 k-points, spin-polarised) on 4 vCPUs, summing to 5.5 min.", "r²SCAN relaxation (4 atoms, 9×9×9 k-mesh, spin-polarised, 4 steps): 27 s on 4 vCPUs (AMD EPYC).", "r²SCAN relaxation, 2 runs (spin-polarised): 22 s (4 atoms, 16×16×16 k-mesh, 2 steps) and 82 s (8 atoms, 392 k-points, 5 steps) on 16 vCPUs.", "r²SCAN single point with band energies (8 atoms, 768 k-points, bands at 207 k-points, spin-polarised): 35 s on 16 vCPUs (AMD EPYC).", "r²SCAN single point with density of states (8 atoms, 245 k-points, 1,960-point k-mesh for the density of states, spin-polarised): 44 s on 16 vCPUs (Intel Xeon).", "r²SCAN+SOC single point with density of states (8 atoms, 245 k-points, 1,960-point k-mesh for the density of states): 3.5 min on 16 vCPUs (AMD EPYC).", "Together these used 2.2 vCPU-hours."]}}